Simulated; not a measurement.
{"formula": "Ca5In2N4", "space_group": "Cmce", "property": "surface energy and work function", "of": {"face": "(0 0 1)", "termination": "In, with Ca at 0.32 Å beneath it as cut"}, "method": {"name": "r²SCAN on a slab", "program": "dft", "known_error": "In our r²SCAN tests on four faces of Fe and Ni, work functions were 0.25 to 1.0 eV too low, and Fe's mean surface energy matched measurement; other magnets' are untested."}, "notes": ["The slab was started in the crystal's magnetic order, and no other was tried at the face.", "The surface stress is rough: in our test on one face of a metal, it went from 0.8 to 1.9 N/m with the mesh and the thickness.", "The cut breaks 7.1 Ca–N (2.57 Å) and 7.1 In–In (2.92 Å) bonds per nm², for the two new faces together.", "The slab is bare and stoichiometric. A learned potential (PET-OMat) chose its cut and starting positions, from which r²SCAN relaxed it. A reconstruction may have been missed, and no other thickness was tried."], "caution": "The crystal's structure or ground state is in some doubt; see the notes after the results.", "structure": {"cell": {"a": 4.876, "b": 11.561, "c": 14.76}, "sites": [["Ca", "4a", 0, 0, 0], ["Ca", "8f", 0, 0.1263, 0.326], ["Ca", "8f", 0, 0.2309, 0.5753], ["In", "8f", 0, 0.0919, 0.8043], ["N", "8f", 0, 0.0913, 0.1543], ["N", "8f", 0, 0.1944, 0.926]], "relaxed_in": "r²SCAN", "starting_structure": "a guess, made by putting other elements into another crystal's structure, and relaxing or resizing it with learned potentials", "slab": {"atoms": 22, "thickness_A": 14.8, "surface_cell": {"a": 4.88, "b": 6.27, "gamma": 67.1}}}, "values": {"surface_energy_J_per_m2": 0.86, "work_function_eV": 3.92, "tensile_surface_stress_averaged_over_directions_N_per_m": 1.6, "outer_atoms_move_out_from_slab_middle_A": {"In": 0.19}}, "ground_state": {"method": "r²SCAN", "program": "dft", "energy_above_hull_meV_per_atom": 8, "magnetic_order": "ferromagnetic", "kind_of_order_is_decided_in_this_method": false}, "notes_on_the_results": {"notes": ["The remaining notes are on the crystal's structure and ground state.", "The magnetic order is undecided, since a rougher run with opposed spins, which are slight within the atomic spheres, ended near or below parallel spins and wasn't followed up. DFT often gives a metal weak moments that the real one lacks, so this one's may not be real."]}, "run_times": {"this_property": ["The learned potential PET-OMat, first guess at the structure, which DFT may not use (22 atoms): 12 s on 4 vCPUs (AMD EPYC).", "The learned potential PET-OMat, screening and relaxations of candidate slabs, 4 runs: from 27 s (at most 96 atoms, 1 face) to 8.9 min (at most 96 atoms, 12 faces) on 16 vCPUs, summing to 13 min.", "r²SCAN relaxation in a fixed cell, 6 runs (spin-polarised, cell with vacuum): from 74 s (22 atoms, 64 k-points, 5 steps) to 12 min (110 atoms, 12 k-points, 8 steps) on 16 vCPUs (Intel Xeon), summing to 38 min.", "r²SCAN single point, 7 runs (spin-polarised): from 48 s (22 atoms, 576 k-points) to 7.8 min (110 atoms, 20 k-points, cell with vacuum) on 16 vCPUs, summing to 28 min.", "Together these used 21 vCPU-hours.", "These runs were for 4 cuts of its faces together."]}}